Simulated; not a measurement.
{"film": "amorphous Ga–Zn oxide (Ga:Zn = 1:5)", "defect": "two H in an oxygen vacancy", "series": "Pairs of H in oxygen vacancies in amorphous Ga–Zn oxide (Ga:Zn = 1:5), from site to site", "method": "Plane-wave PAW DFT in our DFT code, at the one k-point (¼, ¼, ¼) and at the film's own fixed lattice. r²SCAN found the structures, with the middle of a smooth cutoff at 330 eV in the searches and then at 540 eV. HSE06, DD-PBE0 and HISS are single points at those structures, at 510 eV. DD-PBE0 has 1/ε∞ = 0.288 of exact exchange, by the film's calculated ε∞, and HISS is a double range-separated hybrid. An even number of electrons was relaxed without spin, and then tested for a lower magnetic state in r²SCAN, but in the hybrids only at saddles with a narrow gap. \"HSE06, relaxed\" is no single point, but has each structure converged again in HSE06. At each charge DFT relaxed starting structures about the site, and for a full shell that stayed there a learned potential proposed more. The lowest form at the site was taken, which needn't be the lowest in the cell. Where hops were searched, it then settled, step by step, into any lower minimum that it reaches with its electrons kept, either over less than 0.2 eV or, if that minimum is no hop away, by a way no higher than its lowest hop. Values are for the settled form unless they say otherwise. At charge 0 only forms with both H on metals were searched, and others may lie lower. At +2, which was searched less widely, the pair is H₂, or one H on metal with a hydroxyl near it. A formation energy has the Fermi level at the conduction edge, counts O from ½O₂ and H from ½H₂ at rest, and has Kumagai and Oba's correction for a charge's images. A level (q/q′) is the Fermi level at which those charges tie. Levels are counted from the same method's conduction edge in the perfect cell, with its atoms at rest, so a negative one is in the gap and a positive one in the band. That edge is at Γ, from a 2×2×2 mesh. Electrons that spread over more than a quarter of the atoms are the band's, and give no value. Atoms' shares and charges, lengths and harmonic wavenumbers are r²SCAN's. A free energy adds the ideal gas and three modes for each atom that comes or goes, and no other change in the film's vibrations or edges. To see whether the glass itself had relaxed, each full shell's form was undone, with any missing O put back in the best of up to 25 holes. A form one hop away wasn't, and may include such a gain. It's the end of one of the lowest few hops, and others may end lower. In, Ga and Zn count as bonded to O within 2.65, 2.35 and 2.5 Å, and to H within 2.45, 2.2 and 2.25. A bond to O is broken or made if it passes that by 0.15 Å on both sides. Coordinates are in Å from the O, the vacant site, the H or the middle of two H.", "film's_making": "The film is modelled by 7 cubic, periodic and stoichiometric cells of 150 atoms, with no surface and no hydrogen of their own. A learned potential cooled each from a melt, at 30 K/ps from 1,900 to 700 K, at no pressure. Most compositions were cooled more slowly, but those like this one then tend to crystallise. 1 more of this film's cells was dropped for beginning to crystallise. r²SCAN relaxed the cells to zero pressure, though a cube keeps a shear stress of about 1 GPa, and aged them: it put a vacancy (neutral, and +2) or a proton at each O, or a hydride beside each metal atom, relaxed, undid that and relaxed again, and kept any form that was over 0.04 eV lower with no O–O or metal–metal bond. A wider search can still find lower ones. A sputtered or ALD film isn't made so, and its structure may differ.", "known_errors": "At 34 sites r²SCAN's search was repeated with twice the effort and another seed. Of their 60 forms, 49 kept their energy within 0.05 eV. Seven came out lower, by up to 0.4 eV (about 30% of r²SCAN's gap), and four higher, by up to 0.75. Forms in five compositions were relaxed again in cells eight times as large, in r²SCAN at the lower cutoff and with no new search. Some bare vacancies then gave their electrons to the band, and fell by 0.4 to 1.5 eV (30% of r²SCAN's gap or more), so the small cell can hold forms that a film wouldn't. They were all three neutral ones whose filled level lay within 0.3 eV of the conduction edge, three of 13 from there to 0.7, and seven of nine at +1 within 0.6, but none of 13 deeper forms. With electrons kept at the defect, 39 levels moved by 0.05 eV (root mean square; 4% of that gap), and 81 formation energies by 0.06, but 20 others, in which more than five atoms move over 0.5 Å, by 0.18 (15%). At the same structures, 16 r²SCAN levels differed in VASP by 0.04 eV, and 40 formation energies by 0.07 (root mean squares; 3 and 5% of the gap). From each method's conduction edge, 29 levels lay on average 0.57 eV higher in r²SCAN than in the RPA with G₀W₀'s edge, and 0.40 higher in HSE06 (19 and 14% of G₀W₀'s gap). DD-PBE0's and HISS's differed from the RPA's by 2 and 5% of it (root mean squares), though their gaps are 17% wider.", "lab_check": "We found no measured thermodynamic level or formation energy of this defect in an amorphous film, so those and their trends with composition are unchecked. HSE06's gap of amorphous InGaZnO₄ is 21% under measured ones, and DD-PBE0's and HISS's are 8 to 9% over.", "cell": {"atoms": "Ga12 Zn60 O78", "side_Å": 12.29, "film's_density_g/cm³": 5.27}, "site": "cell 7, site 147 (Zn4), an O that was chosen at random, apart from its cell's others", "that_O_in_the_perfect_film": {"its_metals_(and_how_many_O_each_has)": "Zn at 1.96 Å (4 O), Zn at 2.00 Å (4 O), Zn at 2.02 Å (4 O), Zn at 2.03 Å (4 O)", "Bader_charge_e": -1.28, "electron's_potential_energy_over_the_mean_at_O_eV": -0.12}, "cell's_gap_eV": {"r²SCAN": 1.29, "HSE06": 2.47, "DD-PBE0": 3.54, "HISS": 3.37, "HSE06, relaxed": 2.52}, "calculated_static_permittivity_in_the_correction": 11.1, "charges": [{"charge": "+2", "starting_structures": "31, of which 2 went to another place or bonding", "hydrogen_is": "one H on metal and a hydroxyl", "hydrogen": [{"nearest_O_Å": 2.904, "its_metals": "Zn at 1.73 Å (3 O), Zn at 1.74 Å (3 O)", "other_H_Å": 3.729, "Bader_charge_e": -0.45}, {"nearest_O_Å": 0.995, "next_O_Å": 1.71, "between_those_O_Å": 2.7, "nearest_O's_metals": "Ga at 1.89 Å (4 O), Zn at 2.10 Å (3 O), Zn at 2.44 Å (5 O)", "other_H_Å": 3.729, "Bader_charge_e": 0.61}], "from_the_chosen_site_Å": 2.21, "film's_change": {"furthest_move": "Zn by 0.66 Å", "move_over_0.5_Å": "2 Zn", "bonds_made": "1 Zn–O"}, "atoms_within_3.5_Å_xyz": "O -0.07 0.03 -1.11; Zn 0.92 -0.65 0.61; H 0.49 0.67 1.67; H -0.49 -0.67 -1.67; Zn 0.33 2.18 0.83; O -0.05 -2.32 0.73; Ga 1.17 1.16 -2.00; Zn -2.33 0.85 -0.75; O 1.69 2.15 -0.59; O -1.46 2.43 -0.07; O 2.77 -0.76 0.15; Zn -1.89 -1.97 1.31; O -2.91 -0.94 -0.02; Zn -0.24 -2.91 -1.13; O -1.30 -1.95 -2.46", "H's_wavenumbers_cm⁻¹": [3083, 1233, 1106, 1025, 993, 554], "formation_energy_eV": {"r²SCAN": 3.22, "HSE06": 3.61, "DD-PBE0": 4.52, "HISS": 4.53, "HSE06, relaxed": 3.64}, "of_which_the_images'_correction_in_r²SCAN_eV": 0.52, "to_add_for_a_free_energy_eV": {"for its H, against 0.05 bar of H₂": {"100 °C": 0.73}, "note": "Those two gases can't be in equilibrium together. In H₂, water sets a far lower potential for O, which wasn't calculated."}}, {"charge": "+1", "starting_structures": "2, of which 1 trapped their charge elsewhere in the film and 1 gave electrons to the conduction band", "no_form": "r²SCAN found none here, and the hybrids weren't tried."}, {"charge": "0", "starting_structures": "39", "hydrogen_is": "two H on metals", "hydrogen": [{"nearest_O_Å": 2.923, "its_metals": "Zn at 1.78 Å (3 O), Zn at 1.79 Å (3 O), Zn at 1.92 Å (3 O)", "other_H_Å": 2.732, "Bader_charge_e": -0.47}, {"nearest_O_Å": 2.529, "its_metals": "Zn at 1.61 Å (3 O), Zn at 1.64 Å (3 O)", "other_H_Å": 2.732, "Bader_charge_e": -0.44}], "from_the_chosen_site_Å": 1.06, "film's_change": {"furthest_move": "O by 1.86 Å", "move_over_0.5_Å": "8 O and 10 Zn", "bonds_broken": "8 Zn–O", "bonds_made": "1 Ga–O and 7 Zn–O"}, "atoms_within_3.5_Å_xyz": "H 1.33 -0.28 -0.10; H -1.33 0.28 0.10; Zn 1.02 1.34 -1.07; Zn -1.29 -0.19 1.64; Zn 1.82 -0.23 1.62; O -0.68 1.43 -2.06; Zn 1.63 -1.64 -1.21; O 0.21 0.57 2.57; Zn -2.19 1.39 -0.77; O -1.31 -2.17 1.41; Zn -1.17 -0.41 -2.68; O 0.67 -1.12 -2.91; O 0.96 3.05 -0.18; Zn -1.25 -2.94 -0.37; O 0.53 -3.25 -1.14; O -2.21 -1.97 -1.87", "H's_wavenumbers_cm⁻¹": [1894, 1265, 899, 850, 642, 365], "formation_energy_eV": {"r²SCAN": 2.64, "HSE06": 2.5, "DD-PBE0": 2.51, "HISS": 2.58, "HSE06, relaxed": 2.51}, "to_add_for_a_free_energy_eV": {"note": "Those two gases can't be in equilibrium together. In H₂, water sets a far lower potential for O, which wasn't calculated."}}], "level_(+2/0)_from_the_conduction_edge_eV": {"r²SCAN": -0.29, "HSE06": -0.55, "DD-PBE0": -1.01, "HISS": -0.97, "HSE06, relaxed": -0.57}, "stable_charge_at_the_conduction_edge,_before_any_hop": {"r²SCAN": "0", "HSE06": "0", "DD-PBE0": "0", "HISS": "0", "HSE06, relaxed": "0"}, "those_methods_agree_on_it": true, "formation_energy_of_this_site's_vacancy_with_no_H,_before_any_settling_elsewhere,_by_charge_eV": {"+2": {"r²SCAN": 4.27, "HSE06": 4.63, "DD-PBE0": 5.57, "HISS": 5.63, "HSE06, relaxed": 4.66}, "0": {"r²SCAN": 3.57, "HSE06": 3.42, "DD-PBE0": 3.47, "HISS": 3.66, "HSE06, relaxed": 3.42}}, "energy_of_filling_it_from_H₂,_for_each_H,_with_electrons_at_the_conduction_edge_eV": {"from charge 0 to 0": {"r²SCAN": -0.46, "HSE06": -0.46, "DD-PBE0": -0.48, "HISS": -0.54, "HSE06, relaxed": -0.46}, "from charge +2 to 0": {"r²SCAN": -0.81, "HSE06": -1.06, "DD-PBE0": -1.53, "HISS": -1.52, "HSE06, relaxed": -1.08}}, "notes": ["At charge 0, the film doesn't go back once the defect is undone, but in r²SCAN stays 0.12 eV over where it began."], "note_on_the_runs": "A run of rough relaxations has up to four, with the time of all and the steps of the longest.", "run_times": ["rough r²SCAN relaxations of a search, in our DFT code, 29 runs (150 to 151 atoms): 76 to 875 s each on 4 vCPUs (AMD EPYC, Intel Xeon).", "relaxations with a learned potential, and not DFT, 2 runs (151 atoms): 4 to 5 s each on one shared H100.", "r²SCAN relaxation and single point, in our DFT code, 3 runs (150 to 151 atoms): 129 to 427 s each on 8 vCPUs (AMD EPYC, Intel Xeon).", "single points in HSE06, DD-PBE0, HISS, with the search for lower states, in our DFT code, 2 runs (151 atoms): 38 to 51 s each on one H100.", "HSE06 relaxation and single point, in our DFT code, 2 runs (151 atoms): 21 to 22 s each on one H100.", "r²SCAN force constants by finite differences, in our DFT code, 3 runs (150 to 151 atoms): 197 to 557 s each on 8 vCPUs (AMD EPYC, Intel Xeon).", "the molecule O₂ in each method, in our DFT code (2 atoms): 270 s on 8 vCPUs (AMD EPYC).", "the molecule H₂ in each method, in our DFT code (2 atoms): 46 s on one H200.", "rough r²SCAN relaxations of a search, in our DFT code (150 atoms): 8 s on one H200.", "r²SCAN relaxation and single point, in our DFT code (150 atoms): 10 s on one H200.", "single points in HSE06, DD-PBE0, HISS, with the search for lower states, in our DFT code (150 atoms): 32 s on one H200.", "HSE06 relaxation and single point, in our DFT code (150 atoms): 17 s on one H200.", "single points in r²SCAN, HSE06, DD-PBE0, HISS, with the search for lower states, in our DFT code (150 atoms): 103 s on one H200.", "single points in HSE06, with the search for lower states, in our DFT code (150 atoms): 28 s on one H200."]}